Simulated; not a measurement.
{"material": "amorphous SiO₂/largely crystalline HfO₂ with an oxide layer of 50% Dy and 50% Mg", "family": "dipole layers between amorphous silica and largely crystalline hafnia", "design": {"dopant": "Mg", "codopant": "Dy", "share": 50}, "added_cations_1e14_per_cm2": {"Dy": 3.63, "Mg": 3.63}, "method": "Learned potentials made this structure. NEP89 quenched the two films, and PET-MAD relaxed them, and then, with every mass set to 25 u, melted the middle of the stack at 5000 K, held it at 3200 K for 4.5 ps, cooled it to 1400 K in 9 ps and then to 100 K, and relaxed it. r²SCAN in our DFT code at 500 eV (PAW, Γ point, dipole correction) then relaxed it for up to 12 steps, towards 0.12 eV/Å. Atoms tagged 0 stayed where the potentials put them, and those tagged 2 moved as one body. The undoped stacks' and crystalline oxides' values were calculated beforehand in our DFT code, with the same PAW files. A threshold shift is the vacuum step of a blank, which is the same stack with a layer of HfO₂, less this stack's. The learned potential is poor for open 4f shells, so it melted Y in place of Dy, and only the DFT relaxation tells the two apart. There Dy is trivalent, with its 4f electrons held in the core, so their levels are left out of the gap.", "check_against_measurements": "This method missed its check: for six elements, differences between mean shifts were 0.32 V off, where 0.25 was allowed and predicting no change gives 0.44. That supports a large change's direction, and not its size. The other quantities are unchecked. Measured with Dy alone, in other stacks: about −0.25 V from a 1 nm cap, of which an unknown share reached the interface (Van Elshocht et al., Journal of Vacuum Science and Technology B 27, 209, 2009).", "limits": "There is no silicon channel, gate metal or fixed charge, and the layer was put at the interface by hand. The potentials have no explicit long-range electrostatics. PET-MAD's energies favour large dipoles more than r²SCAN's do, so it probably exaggerates differences between layers. The slab's free faces can set its gap. The melt's height is fixed by an assumed volume for each oxide, which the added thickness mostly repeats.", "note": "This is one small glass. Its step scatters from glass to glass by 0.6 to 1.2 V, depending on the layer, so only the mean of many is a prediction. A state's shares are as our DFT code divides it among the atoms, and another division would give other shares.", "caution": "Some of these results are doubtful; see the notes after them.", "zero_of_the_shifts": "The blank only adds HfO₂ to HfO₂, which should shift nothing, yet its vacuum step lies 0.26 ± 0.05 V from that of the stack with no layer, for an unknown cause. So the zero of these shifts is unsure by about that much, and those from the blank were mostly more negative than the measured ones.", "threshold_shift_of_all_cells_V": {"mean": -0.388, "standard_error": 0.078, "cells": 128, "mean_from_the_stack_with_no_layer": -0.124}, "r2SCAN": {"vacuum_step_hafnia_less_silica_eV": -1.779, "slab_gap_eV": 4.316, "highest_filled_state_shares": {"O": 0.95, "Si": 0.03, "Hf": 0.0, "Mg": 0.0, "Dy": 0.01}, "lowest_empty_state_shares": {"O": 0.4, "Si": 0.0, "Hf": 0.59, "Mg": 0.0, "Dy": 0.01}, "threshold_shift_V": 1.031, "largest_force_left_eV_per_angstrom": 0.119, "dopants": {"Dy": {"effective_coordination_number": 5.44, "oxygen_bond_angstrom": 2.26, "share_of_its_oxygens_on_Si": 0.55, "share_of_its_oxygens_on_Hf": 0.5}, "Mg": {"effective_coordination_number": 3.78, "oxygen_bond_angstrom": 1.981, "share_of_its_oxygens_on_Si": 0.62, "share_of_its_oxygens_on_Hf": 0.38}}, "Si_O_Si_bridges": 38, "oxygens_on_one_Si": 20, "O_O_bonds": 0}, "structure_from_the_learned_potentials": {"cell_angstrom": [10.5, 10.5, 29.0], "elements": "O Si Si O Si Si O O O O O O O O Si Si O Si O O Si O Si O O O O O O O O O Si Si Si Si O Si O O O O O O O O O Si Si Si O O Si O Si Si Si O O Si O Si O O O O O O O O Si O O O O Hf O Hf Hf O O Hf O O Hf O O O O O O O O O Hf O O O O Hf Hf O Hf Hf Hf O O Hf O Hf O O Hf Hf Hf O Hf O Hf Hf O Hf O O O O O O O O O O O O Hf O O Hf O O Hf Hf O O Mg O Mg O Dy Dy Mg O O O Dy Mg O O O O Dy O", "tags": "001111010100100111101010100001111000001110011111100001000101111000001001212112212111211222221112121212211222212222211212111111122121111222211212111111111111111111", "positions_angstrom": [[3.792, 8.636, 7.861], [7.759, 6.128, 6.128], [9.776, 1.052, 9.62], [0.176, 7.515, 13.56], [10.47, 8.743, 9.099], [5.446, 7.129, 11.293], [2.529, 9.743, 5.932], [4.008, 4.797, 9.992], [0.84, 8.974, 7.736], [9.704, 7.336, 9.2], [9.82, 1.981, 8.264], [0.315, 0.647, 6.244], [1.045, 8.846, 10.333], [5.934, 2.507, 5.838], [5.158, 8.145, 8.603], [3.464, 1.972, 14.998], [9.557, 2.495, 13.14], [3.171, 1.296, 9.212], [4.583, 2.716, 11.82], [5.305, 6.587, 8.22], [1.668, 10.213, 10.948], [7.894, 6.068, 7.739], [5.97, 7.307, 14.146], [7.062, 10.428, 5.792], [6.55, 3.242, 9.832], [6.581, 5.103, 5.68], [7.075, 1.338, 7.99], [5.059, 8.904, 5.555], [7.426, 7.683, 5.719], [5.404, 8.375, 10.185], [3.921, 6.985, 11.643], [6.233, 0.635, 10.366], [7.202, 4.509, 10.663], [0.003, 4.905, 6.267], [1.467, 10.311, 7.017], [2.9, 5.617, 6.061], [6.392, 8.9, 7.86], [5.436, 4.038, 6.146], [2.453, 4.217, 12.156], [4.862, 6.098, 14.147], [7.389, 4.166, 12.248], [0.161, 3.307, 6.114], [8.515, 2.015, 5.941], [6.293, 5.876, 10.68], [6.294, 7.738, 12.572], [8.779, 1.627, 10.748], [2.701, 2.641, 9.947], [8.671, 1.341, 12.382], [6.132, 1.744, 9.234], [7.073, 1.446, 6.372], [10.377, 5.223, 7.866], [4.625, 1.343, 8.57], [3.629, 8.592, 6.226], [8.629, 4.966, 9.964], [6.535, 8.962, 6.221], [9.963, 1.967, 6.644], [4.356, 5.309, 8.485], [4.287, 3.389, 15.018], [9.2, 5.596, 5.546], [3.46, 3.615, 11.015], [3.192, 0.117, 10.414], [0.534, 6.322, 14.595], [9.442, 10.004, 9.199], [1.372, 5.433, 5.593], [4.016, 4.548, 5.474], [2.956, 5.472, 7.687], [5.168, 4.098, 7.761], [2.117, 0.875, 8.091], [0.703, 0.928, 10.447], [3.246, 7.139, 5.654], [9.157, 5.873, 8.719], [1.956, 2.203, 14.632], [4.264, 7.428, 23.526], [4.319, 3.693, 19.839], [0.767, 10.242, 23.481], [5.909, 10.334, 19.392], [2.402, 9.002, 17.819], [0.766, 3.622, 21.991], [4.267, 8.874, 22.004], [0.079, 6.775, 16.085], [6.018, 5.037, 21.509], [2.613, 4.966, 19.278], [9.894, 9.258, 17.702], [4.474, 0.972, 14.1], [4.265, 3.621, 21.993], [6.914, 1.246, 15.698], [3.902, 1.259, 16.476], [6.018, 10.287, 21.519], [0.765, 4.988, 23.466], [7.764, 10.241, 23.48], [7.768, 4.989, 23.466], [2.516, 5.036, 21.51], [7.728, 3.889, 19.938], [7.745, 9.56, 19.778], [2.392, 10.254, 19.393], [7.763, 2.184, 23.522], [7.413, 3.922, 15.246], [7.763, 7.428, 23.524], [9.302, 10.383, 12.724], [6.015, 6.284, 23.096], [7.217, 5.556, 16.545], [4.264, 2.182, 23.524], [0.766, 8.876, 22.006], [0.29, 9.48, 13.619], [7.683, 2.486, 17.112], [2.516, 2.507, 21.709], [9.516, 7.761, 21.714], [7.766, 8.875, 22.005], [9.514, 10.288, 21.524], [6.067, 5.092, 19.424], [6.015, 7.761, 21.713], [2.515, 10.288, 21.522], [9.515, 6.282, 23.096], [9.514, 1.04, 23.105], [2.515, 6.283, 23.096], [10.411, 6.553, 19.014], [9.448, 4.877, 19.248], [0.766, 2.184, 23.52], [9.612, 10.33, 19.308], [6.015, 1.036, 23.103], [0.955, 0.889, 18.721], [0.693, 7.736, 17.702], [0.625, 10.09, 15.346], [4.022, 1.008, 19.34], [0.783, 4.047, 19.756], [4.322, 9.051, 19.892], [8.836, 4.215, 17.407], [9.515, 2.509, 21.71], [4.27, 10.24, 23.478], [6.354, 1.532, 18.398], [4.267, 4.987, 23.466], [4.355, 6.18, 19.576], [5.338, 6.263, 16.881], [0.73, 9.098, 19.942], [5.473, 10.457, 15.786], [9.516, 5.036, 21.508], [6.014, 2.508, 21.71], [7.764, 3.623, 21.991], [2.516, 7.762, 21.714], [2.436, 6.353, 17.776], [4.48, 2.504, 18.151], [2.516, 1.038, 23.104], [5.576, 9.501, 17.548], [0.766, 7.428, 23.525], [3.166, 5.927, 12.945], [5.472, 8.771, 14.743], [0.966, 3.303, 13.359], [7.293, 6.798, 14.968], [4.23, 7.753, 18.098], [5.159, 0.179, 11.975], [0.212, 0.552, 16.879], [10.444, 4.901, 14.086], [9.066, 1.286, 17.854], [7.51, 6.149, 18.543], [5.992, 3.027, 13.604], [8.723, 4.207, 13.698], [2.159, 6.111, 14.593], [3.027, 3.807, 17.636], [1.858, 10.072, 12.526], [7.08, 1.288, 12.829], [3.614, 5.259, 15.964], [6.072, 3.896, 17.656]]}, "structure_after_r2SCAN": {"cell_angstrom": [10.5, 10.5, 29.0], "elements": "O Si Si O Si Si O O O O O O O O Si Si O Si O O Si O Si O O O O O O O O O Si Si Si Si O Si O O O O O O O O O Si Si Si O O Si O Si Si Si O O Si O Si O O O O O O O O Si O O O O Hf O Hf Hf O O Hf O O Hf O O O O O O O O O Hf O O O O Hf Hf O Hf Hf Hf O O Hf O Hf O O Hf Hf Hf O Hf O Hf Hf O Hf O O O O O O O O O O O O Hf O O Hf O O Hf Hf O O Mg O Mg O Dy Dy Mg O O O Dy Mg O O O O Dy O", "tags": "001111010100100111101010100001111000001110011111100001000101111000001001212112212111211222221112121212211222212222211212111111122121111222211212111111111111111111", "positions_angstrom": [[3.792, 8.636, 7.861], [7.759, 6.128, 6.128], [9.77, 1.037, 9.606], [0.097, 7.376, 13.265], [10.469, 8.734, 9.09], [5.414, 7.078, 11.241], [2.529, 9.743, 5.932], [3.942, 4.885, 9.977], [0.84, 8.974, 7.736], [9.696, 7.334, 9.207], [9.82, 1.981, 8.264], [0.315, 0.647, 6.244], [1.037, 8.842, 10.325], [5.934, 2.507, 5.838], [5.158, 8.145, 8.603], [3.3, 1.935, 14.741], [9.432, 2.336, 13.151], [3.179, 1.274, 9.225], [4.547, 3.044, 11.84], [5.305, 6.587, 8.22], [1.664, 10.202, 10.949], [7.894, 6.068, 7.739], [5.835, 7.392, 14.064], [7.062, 10.428, 5.792], [6.532, 3.203, 9.81], [6.581, 5.103, 5.68], [7.075, 1.338, 7.99], [5.059, 8.904, 5.555], [7.426, 7.683, 5.719], [5.425, 8.368, 10.181], [3.884, 7.033, 11.584], [6.16, 0.584, 10.377], [7.192, 4.449, 10.645], [0.003, 4.905, 6.267], [1.467, 10.311, 7.017], [2.9, 5.617, 6.061], [6.392, 8.9, 7.86], [5.436, 4.038, 6.146], [2.241, 4.274, 12.004], [4.721, 6.211, 14.054], [7.364, 4.055, 12.208], [0.161, 3.307, 6.114], [8.515, 2.015, 5.941], [6.28, 5.83, 10.7], [6.228, 7.819, 12.489], [8.732, 1.568, 10.722], [2.718, 2.639, 9.924], [8.591, 1.201, 12.334], [6.118, 1.698, 9.243], [7.073, 1.446, 6.372], [10.377, 5.223, 7.866], [4.625, 1.343, 8.57], [3.629, 8.592, 6.226], [8.61, 4.948, 9.95], [6.535, 8.962, 6.221], [9.963, 1.967, 6.644], [4.356, 5.309, 8.485], [4.098, 3.363, 14.824], [9.2, 5.596, 5.546], [3.371, 3.704, 10.97], [3.183, 0.095, 10.424], [0.387, 6.223, 14.367], [9.442, 9.994, 9.179], [1.372, 5.433, 5.593], [4.016, 4.548, 5.474], [2.956, 5.472, 7.687], [5.168, 4.098, 7.761], [2.117, 0.875, 8.091], [0.687, 0.924, 10.467], [3.246, 7.139, 5.654], [9.157, 5.873, 8.719], [1.784, 2.077, 14.368], [3.945, 7.502, 23.32], [4.011, 3.75, 19.628], [0.447, 10.316, 23.275], [5.599, 10.382, 19.2], [2.117, 9.025, 17.62], [0.447, 3.696, 21.785], [3.947, 8.948, 21.798], [-0.214, 6.697, 15.797], [5.699, 5.111, 21.304], [2.273, 5.039, 19.025], [9.542, 9.193, 17.526], [4.349, 0.939, 13.877], [3.946, 3.696, 21.788], [6.664, 1.377, 15.521], [3.681, 1.259, 16.256], [5.699, 10.361, 21.314], [0.446, 5.062, 23.26], [7.444, 10.316, 23.275], [7.449, 5.063, 23.26], [2.197, 5.11, 21.304], [7.411, 3.922, 19.728], [7.426, 9.594, 19.592], [2.075, 10.287, 19.18], [7.444, 2.258, 23.316], [7.231, 3.976, 15.142], [7.444, 7.503, 23.319], [9.236, 10.235, 12.617], [5.696, 6.358, 22.89], [7.049, 5.62, 16.41], [3.944, 2.256, 23.318], [0.447, 8.95, 21.801], [0.212, 9.314, 13.495], [7.426, 2.56, 16.991], [2.197, 2.582, 21.503], [9.197, 7.835, 21.509], [7.446, 8.949, 21.799], [9.195, 10.362, 21.319], [5.761, 5.158, 19.216], [5.696, 7.835, 21.508], [2.196, 10.362, 21.316], [9.196, 6.357, 22.89], [9.195, 1.115, 22.9], [2.196, 6.358, 22.89], [10.302, 6.551, 18.709], [9.167, 4.989, 19.092], [0.446, 2.258, 23.315], [9.302, 10.327, 19.086], [5.696, 1.111, 22.897], [0.656, 0.882, 18.43], [0.45, 7.773, 17.321], [0.468, 9.683, 15.329], [3.708, 1.05, 19.117], [0.479, 4.082, 19.579], [4.012, 9.101, 19.685], [8.614, 4.253, 17.278], [9.195, 2.583, 21.505], [3.95, 10.314, 23.272], [6.059, 1.575, 18.217], [3.947, 5.062, 23.261], [4.026, 6.227, 19.37], [5.174, 6.321, 16.772], [0.42, 9.176, 19.758], [5.284, 10.531, 15.644], [9.197, 5.11, 21.303], [5.694, 2.583, 21.504], [7.445, 3.697, 21.786], [2.197, 7.836, 21.508], [2.218, 6.39, 17.466], [4.186, 2.552, 17.959], [2.196, 1.113, 22.898], [5.332, 9.522, 17.366], [0.446, 7.502, 23.319], [3.015, 5.944, 12.802], [5.321, 8.891, 14.522], [0.836, 3.226, 13.117], [7.148, 6.924, 14.898], [3.944, 7.801, 17.894], [5.336, -0.313, 11.978], [-0.09, 0.464, 16.62], [10.342, 4.788, 13.89], [8.768, 1.258, 17.606], [7.31, 6.19, 18.432], [5.894, 2.88, 13.492], [8.622, 4.066, 13.676], [2.012, 6.08, 14.464], [2.728, 3.84, 17.435], [1.805, 10.004, 12.53], [7.013, 1.071, 12.786], [3.491, 5.25, 15.802], [5.782, 3.953, 17.466]]}, "notes_on_the_results": {"known_limit": "Where our DFT code holds a lanthanide's 4f shell in the core, it uses pslibrary's PAW files with an added f projector. That projector was set by agreement with VASP, so a repeat in VASP isn't wholly independent. "}, "run_times": ["melt and quench of 2 cells with the learned potential PET-MAD, 64 runs (162 atoms): 2,444 to 7,464 s each on 4 vCPUs (AMD EPYC, Intel Xeon).", "r²SCAN relaxation in our DFT code, 128 runs (162 atoms): 111 to 1,557 s each on 16 vCPUs (AMD EPYC, Intel Xeon).", "HSE06 single point in our DFT code, 4 runs (162 atoms): 434 to 1,188 s each on 16 vCPUs (AMD EPYC, Intel Xeon)."]}